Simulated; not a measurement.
{"formula": "CsBa2SnS4Cl", "space_group": "P2_1/c", "property": "relaxed structure and ground state", "method": {"name": "optB88-vdW", "program": "VASP 6.6.1", "in_general": "The crystal is relaxed with density functional theory in VASP, a plane-wave PAW code, using optB88-vdW, a nonlocal van der Waals functional, with spin. DFT starts from a learned potential's guess (PET-MAD or PET-OMat) where that lies near the starting structure, and from the starting structure too where the guess goes far. A few collinear magnetic orders are tried wherever a moment survives, and the relaxation keeps the starting symmetry unless such an order lowers it. All this is at 0 K, for perfectly ordered crystals, without zero-point energy, spin–orbit coupling or a Hubbard U. VASP gives the energies, forces and stresses, and our own optimiser moves the atoms and the cell, with the stress corrected for the finite cutoff."}, "structure": {"cell": {"a": 10.016, "b": 8.876, "c": 12.566, "beta": 90.81}, "sites": [["Cs", "4e", 0.0218, 0.0851, 0.3272], ["Ba", "4e", 0.2472, 0.6035, 0.4773], ["Ba", "4e", 0.4804, 0.0945, 0.3211], ["Sn", "4e", 0.2579, 0.1878, 0.5989], ["S", "4e", 0.0591, 0.1735, 0.057], ["S", "4e", 0.2825, 0.1277, 0.7863], ["S", "4e", 0.2849, 0.5398, 0.9975], ["S", "4e", 0.4467, 0.1556, 0.0614], ["Cl", "4e", 0.2825, 0.6715, 0.7259]], "relaxed_in": "optB88-vdW", "starting_structure": "a measured one from the Crystallography Open Database", "before_relaxation": {"space_group": "P2_1/c", "cell": {"a": 9.946, "b": 8.793, "c": 12.532, "beta": 90.75}, "sites": [["Cs", "4e", 0.0214, 0.0842, 0.3283], ["Ba", "4e", 0.2477, 0.602, 0.4766], ["Ba", "4e", 0.4796, 0.0921, 0.3224], ["Sn", "4e", 0.2576, 0.1886, 0.5996], ["S", "4e", 0.0596, 0.1749, 0.0592], ["S", "4e", 0.2813, 0.1278, 0.7847], ["S", "4e", 0.2826, 0.5386, 0.9997], ["S", "4e", 0.4465, 0.1598, 0.0626], ["Cl", "4e", 0.2836, 0.6718, 0.726]]}}, "values": {"volume_Å3_per_atom": 31.03, "density_g_per_cm3": 4.1, "formation_energy_eV_per_atom": -1.75, "band_gap_eV": 2.47, "least_direct_gap_eV": 2.47, "magnetic_order": "none"}, "measured": ["Measured at 153 K: a = 9.946 Å, b = 8.793 Å, c = 12.532 Å and β = 90.75° (Li et al., Journal of Solid State Chemistry, 2015; COD 1561913). The relaxed volume is 1.9% larger. In the measured cell, the relaxed fractional coordinates put every atom within 0.04 Å of its measured place."], "notes_on_the_results": {"notes": ["Relaxed CsBa₂SnS₄Cl: space group P2_1/c, 36 atoms in the primitive cell, 31.03 Å³ per atom, 4.10 g/cm³", "Neighbours: Cs has 7 S at 3.51 to 4.02 Å, 2 Cl at 3.70 and 3.79 Å and 1 Sn at 3.83 Å. Ba1 has 6 S at 3.14 to 3.26 Å and 2 Cl at 3.20 and 3.76 Å. Ba2 has 6 S at 3.19 to 3.77 Å, 2 Cl at 3.22 and 3.30 Å and 1 Sn at 3.75 Å [1 more S at 4.23 Å]. Sn has 4 S at 2.39 to 2.42 Å [SnS₄ tetrahedron, angles 104 to 114°]. S1 has 1 Sn at 2.39 Å, 2 Ba at 3.15 and 3.26 Å and 3 Cs (1 at 3.51, 1 at 3.61 and 1 at 4.02 Å). S2 and S3 have 1 Sn at 2.41 to 2.42 Å, 3 Ba at 3.18 to 3.38 Å and 2 Cs at 3.55 to 3.84 Å. S4 has 1 Sn at 2.40 Å and 4 Ba (3 at 3.14 to 3.32 and 1 at 3.77 Å). Cl has 4 Ba (3 at 3.20 to 3.30 and 1 at 3.76 Å) and 2 Cs at 3.70 and 3.79 Å.", "Formation energy: −1.750 eV per atom, from bcc Cs (space group Im-3m), bcc Ba (space group Im-3m), grey Sn (space group Fd-3m), orthorhombic S₈ (space group Fddd) and Cl₂ molecules.", "Magnetism: no moments survive from a start with parallel spins.", "Band gap (optB88-vdW): 2.47 eV, direct, at Γ."]}, "run_times": {"this_calculation": ["The learned potential PET-MAD, first guess at the structure, which DFT may not use (36 atoms): 11 s on 4 vCPUs (Intel Xeon).", "VASP, optB88-vdW single point, 2 runs (36 atoms): 3.3 min (4 k-points, spin-polarised, light settings) and 4.9 min (24 k-points) on 32 vCPUs (AMD EPYC).", "The learned potential PET-OMat, finite-difference Hessian to precondition DFT's relaxation (36 atoms): 17 s on 4 vCPUs (Intel Xeon).", "VASP, optB88-vdW relaxation (36 atoms, 4 k-points, 4 steps): 13 min on 32 vCPUs (AMD EPYC).", "VASP, optB88-vdW single point with band energies (36 atoms, 12 k-points, bands at 67 k-points): 42 min on 32 vCPUs (AMD EPYC).", "Together these used 34 vCPU-hours."]}}